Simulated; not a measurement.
{"step": "H2O* → OH* + H*", "face": "TaSi₂(10-12)", "about": "Part of a network of reactions for the thermal atomic layer deposition of TaSi2 on itself. The slab was cut from the crystal at rev-vdW-DF2's lattice (a = 4.800, c = 6.586 Å), and is 7.6 Å thick, with its lowest 52% of atoms held and Si outermost. In rev-vdW-DF2 it had the lowest surface energy of 24 endings of 6 low-index faces that aren't polar, each in its smallest cell, at chemical potentials midway between those of the film's equilibria with its two neighbouring solids. In rev-vdW-DF2's tests of this slab with Cl, CO and an adatom, a finer k-mesh than the energies' moved an energy of adsorption by up to 0.009 eV (0.6%), a wider cell (where the site was the same) by 0.01 eV (0.7%), and more held layers by 0.06 eV (3.8%), where the percentages are of those energies' mean size.", "method": "Plane-wave PAW DFT in our DFT code. rev-vdW-DF2 made the structures and vibrations, from starts that learned potentials proposed, and r²SCAN+rVV10, optB88-vdW and RPBE are single points on those structures. optB88-vdW is close kin to rev-vdW-DF2, so their agreement shows little, and RPBE has no dispersion, so it binds large fragments too weakly. A star marks what is adsorbed. Each fragment is alone in its cell on a clean face, where a film that grows is crowded and rough. Energies are electronic, with no zero-point energy unless they say so. The slab is Ta27Si60, with its lowest 45 atoms held, in a cell of 1.53 nm² by 22.5 Å, with a dipole correction. Its k-mesh is 2×2 shifted for structures and 3×3 shifted for energies, which are extrapolated from a Gaussian smearing of 0.2 eV. Each energy had a search for lower electronic states. rev-vdW-DF2's also tested for a magnet, and the other methods have spin only where it found one. Wavenumbers are with the slab held still, so by the reduced mass the stretch of a bond to one of its atoms is too low, by up to about half where that atom is much the lighter. Reactants and products are each at their lowest found, and apart, from runs that aren't among those timed here. Free molecules and solids were relaxed in rev-vdW-DF2 too, in cells and meshes of their own, and each method has one cutoff for them and the slab. Atoms count as bonded within 1.22 times the sum of their covalent radii plus 0.1 Å, and hollows of different stacking aren't told apart.", "search": "The learned potential PET-MAD began 18 scans and 40 guesses with the bonds half made, and refined the lowest, which it also tried at 24 other places. Another learned potential climbed from 32 copies of the lowest tops. DFT tried 4 of the lowest paths, and a lower one may exist. Moves between sites and conformers are taken to be faster than the step. One calculator jumped between all these structures, which is the likely cause of any warning on its trajectory's energy.", "known_errors": ["Against 15 barriers of small molecules on Ru, Rh, Ir and NiAl, derived from measurements (three are those of functionals that match molecular beams, one of them RPBE), the mean absolute error was 0.41 eV (46% of the mean size) in rev-vdW-DF2, 0.50 (55%) in r²SCAN+rVV10, 0.35 (39%) in optB88-vdW and 0.16 (18%) in RPBE. On average rev-vdW-DF2 put the 7 from the gas 0.56 eV (77%) too low, the 5 splittings on the surface 0.29 eV (31%) too low and the 3 recombinations 0.28 eV (22%) too high. In rev-vdW-DF2, 29 differences between them of over 0.2 eV (0.87 on average) were 58% off, and 86% had the right sign. So rev-vdW-DF2 missed our pass mark (0.2 eV and 25%, with differences under 50% off and 85% right in sign). RPBE met it. Trends between faces are barely tested. No measured case had a halogen, a precursor or a large ligand, or was on Mo or a silicide.", "A random 162 steps were searched again on PET-MAD alone, about three times as hard and from another seed. In rev-vdW-DF2 its top was over 0.1 eV lower (about 14% of a typical barrier) in 24, and that much higher in 11. Only 10 of the lower ones were converged saddles that lead to the products, and those were at most 0.5 eV lower.", "As a test of the program alone, VASP made r²SCAN+rVV10 single points on the same structures for 1099 steps of smaller fragments without spin. Its barriers differed from our DFT code's by a mean 0.004 eV (0.6% of their mean size), and by at most 0.03."], "outcome": "The top is a saddle that was converged on DFT's forces, with a negative curvature along its mode. DFT relaxations from its two sides gave the structures before and after it. Those could stop at 0.05 eV/Å, so either may be a shelf and no true minimum.", "top_above_the_reactants_eV": {"rev-vdW-DF2": 0.41, "r²SCAN+rVV10": 0.41, "optB88-vdW": 0.37, "RPBE": 0.66, "range": "0.29 eV, 63% of their mean size (0.04 eV without RPBE)"}, "top_above_the_free_molecule_eV": {"rev-vdW-DF2": -0.03, "r²SCAN+rVV10": -0.12, "optB88-vdW": -0.07, "RPBE": 0.6, "range": "0.72 eV, 351% of their mean size (0.09 eV without RPBE)", "signs": "differ, but only by RPBE's"}, "reaction_energy_eV": {"rev-vdW-DF2": -1.04, "r²SCAN+rVV10": -1.2, "optB88-vdW": -1.05, "RPBE": -0.83, "range": "0.37 eV, 36% of their mean size (0.16 eV without RPBE)", "signs": "agree"}, "rates": {"about": "By transition-state theory, at kT/h over the highest in free energy of the top and the two sides, with no tunnelling, diffusion or count of equivalent paths. Where two fragments meet, a constant is per site, and is to be multiplied by both coverages. The adsorbate's atoms vibrate harmonically on a rigid slab, with imaginary modes and those under 50 cm⁻¹ raised to that, which understates the entropy of what is loosely bound.", "°C": [200, 300, 400], "forward": {"rev-vdW-DF2_zero_point_change_to_the_top_eV": -0.16, "rev-vdW-DF2_prefactor_over_the_top_at_300_°C_per_s": "4.3e+11", "log10_rate_constant_per_s": {"rev-vdW-DF2": [9.0, 9.4, 9.8], "r²SCAN+rVV10": [8.9, 9.4, 9.7], "optB88-vdW": [9.4, 9.8, 10.1], "RPBE": [6.3, 7.2, 7.9], "range": [3.1, 2.6, 2.2], "range_without_RPBE": [0.5, 0.4, 0.4]}}, "backward": {"rev-vdW-DF2_zero_point_change_to_the_top_eV": -0.06, "rev-vdW-DF2_prefactor_over_the_top_at_300_°C_per_s": "8.2e+12", "log10_rate_constant_per_s": {"rev-vdW-DF2": [-1.9, 0.7, 2.6], "r²SCAN+rVV10": [-3.6, -0.7, 1.4], "optB88-vdW": [-1.6, 1.0, 2.8], "RPBE": [-2.3, 0.4, 2.3], "range": [2.0, 1.7, 1.4], "range_without_RPBE": [2.0, 1.7, 1.4]}}, "from_the_gas": {"about": "Of an ideal gas that is trapped at every collision, and then either leaves or takes this step, on 15 sites a nm².", "collisions_per_site_and_s_at_10_Pa": [19000.0, 17000.0, 16000.0], "log10_chance_per_collision": {"rev-vdW-DF2": [-2.2, -2.4, -2.5], "r²SCAN+rVV10": [-1.3, -1.6, -1.8], "optB88-vdW": [-1.8, -2.0, -2.1], "RPBE": [-8.9, -7.9, -7.1], "range": [7.6, 6.3, 5.3], "range_without_RPBE": [0.9, 0.8, 0.7]}}}, "in_rev-vdW-DF2": {"apart": {"H2O*": "O to 1 Ta", "H*": "H to 1 Si and 1 Ta", "OH*": "O to 1 Si and 1 Ta"}, "along_the_path": {"before": {"eV_against_the_top_on_the_structures_mesh": -0.07, "parting_O1–H3_Å": 1.03, "bonded": "O to 2 Ta"}, "top": {"eV_against_the_top_on_the_structures_mesh": 0.0, "parting_O1–H3_Å": 1.22, "bonded": "O to 2 Ta; H to 1 Si"}, "after": {"eV_against_the_top_on_the_structures_mesh": -1.19, "parting_O1–H3_Å": 2.78, "bonded": "O to 2 Ta; H to 1 Si"}}, "at_the_top": {"bonds_to_the_slab_Å": {"O1–Ta(s)": [2.25, 2.36], "H3–Si(s)": [1.79]}, "own_bonds_Å": {"O1–H2": 0.98, "O1–H3": 1.22}, "bader_charge_e": -0.35, "bader_charges_e": {"O1": -1.17, "H2": 0.58, "H3": 0.24}, "work_function_eV": {"clean": 4.94, "with_it": 4.71}, "d_band_centre_of_the_bonded_atoms_when_clean_eV": 0.59, "largest_move_of_a_slab_atom_Å": 1.52, "wavenumbers_cm-1": "1115i 226 321 357 590 661 849 1222 3533", "structure_Å": "O1 0.00 0.00 0.18; H2 0.18 0.68 0.87; H3 -0.79 -0.84 0.57; Ta(s) -1.32 0.81 -1.60; Ta(s) 1.73 -0.35 -1.22; Si(s) -2.10 -1.94 0.03"}}, "notes": ["No barrier was sought between the gas and its adsorbed state."], "notes_on_the_results": {"doubts": ["The top moves an atom of the slab by 1.52 Å, so it doesn't simply lie on the face as that was cut."]}, "run_times": ["a search for a fragment's poses with the learned potential PET-MAD (90 atoms): 179 s on 16 vCPUs (AMD EPYC).", "a search for a step's saddles with the learned potential PET-MAD (90 atoms): 742 s on 16 vCPUs (AMD EPYC).", "rev-vdW-DF2 search for a saddle and its ends in our DFT code, with the learned potential PET-MAD choosing the steps, 2 runs (90 atoms): 585 to 721 s each on 16 vCPUs (AMD EPYC, Intel Xeon).", "rev-vdW-DF2 relaxation of a slab in our DFT code (87 atoms): 36 s on 16 vCPUs (AMD EPYC).", "rev-vdW-DF2 single point on a slab in our DFT code, with a search for lower electronic states, 3 runs (87 to 90 atoms): 24 to 330 s each on 16 vCPUs (AMD EPYC).", "r²SCAN+rVV10 single point on a slab in our DFT code, with a search for lower electronic states, 2 runs (87 to 90 atoms): 109 to 262 s each on 16 vCPUs (AMD EPYC, Intel Xeon).", "optB88-vdW single point on a slab in our DFT code, with a search for lower electronic states, 2 runs (87 to 90 atoms): 45 to 55 s each on 16 vCPUs (AMD EPYC).", "RPBE single point on a slab in our DFT code, with a search for lower electronic states, 2 runs (87 to 90 atoms): 39 to 81 s each on 16 vCPUs (AMD EPYC).", "searches for saddles and their ends with a learned potential, and not DFT (90 atoms): 16 s on one shared H100.", "rev-vdW-DF2 force constants of an adsorbate by finite differences in our DFT code (90 atoms): 454 s on 16 vCPUs (Intel Xeon)."]}